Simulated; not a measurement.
{"formula": "AgPO4", "space_group": "C2/c", "property": "Bader charges", "method": {"name": "r²SCAN, with Bader's analysis of the density", "program": "our DFT code", "known_error": "In our tests on over 100 crystals, our DFT code's and VASP's mean charges of an element differed by 0.01 e in the median, and by about 0.3 e at most, in perchlorates, where our DFT code's match a calculation with all the electrons."}, "notes": ["A Bader charge is not an oxidation state: in a salt it's usually smaller, and in an alloy it also counts how the atoms share the space.", "Our own script averages the atoms' charges, and gives any maximum of the density on a bond between two like atoms of a non-metal or metalloid to those atoms.", "The remaining notes are on the crystal's structure and ground state.", "In our tests on oxides and fluorides of Cu or Ag that is beyond divalent, the gap in r²SCAN was typically 45 to 65% narrower than HSE06's, which may itself be too wide."], "caution": "The crystal's structure or ground state is in some doubt; see the notes after the results.", "structure": {"cell": {"a": 7.785, "b": 5.652, "c": 7.56, "beta": 97.63}, "sites": [["Ag", "4c", 0.25, 0.25, 0], ["P", "4e", 0, 0.0847, 0.25], ["O", "8f", 0.0176, 0.2373, 0.0835], ["O", "8f", 0.1692, 0.0601, 0.782]], "relaxed_in": "r²SCAN", "starting_structure": "a calculated one from the Alexandria database"}, "values": {"mean_charges_e": {"Ag": 1.35, "P": 3.85, "O": -1.3}, "mean_basin_volumes_Å3": {"Ag": 16.2, "P": 2.8, "O": 15.6}}, "ground_state": {"method": "r²SCAN", "program": "our DFT code", "energy_above_hull_meV_per_atom": 47, "magnetic_order": "none"}, "notes_on_the_results": {"notes": ["The remaining notes are on the crystal's structure and ground state.", "Learned potentials relaxed some other structures of this formula and put them higher, and DFT didn't calculate them, so one may still be lower."]}, "run_times": {"this_property": ["Our DFT code, r²SCAN single point with Bader charges (12 atoms, 256 k-points): 32 s on 4 vCPUs (AMD EPYC)."]}}